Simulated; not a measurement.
{"formula": "TiNiRhPd", "space_group": "Pmmm", "property": "plasma frequency and Fermi velocity", "method": {"name": "r²SCAN", "program": "The DFT code and BoltzTraP2 26.3.1", "known_error": "In our tests on 28 metals, its plasma frequencies missed the measured ones by 13% in the median and were mostly too high, most of all in the magnets Fe and FeSn, at 1.7 and 2.6 times the measured."}, "notes": ["BoltzTraP2 interpolated the bands from 588 irreducible k-points. The sums over the Fermi surface are at 300 K, without spin–orbit coupling. The plasma frequency is Drude's, unscreened. All electrons are taken to have one mean free path λ, which isn't calculated. Correlations that make electrons heavier are left out.", "These are the figures of the magnetic order that is given, and can change much with that order.", "The remaining notes are on the crystal's structure and ground state.", "r²SCAN can give a metal moments that are too large, or that the real one lacks, and can choose the wrong order."], "structure": {"cell": {"a": 3.649, "b": 3.75, "c": 3.927}, "sites": [["Ti", "1a", 0, 0, 0], ["Ni", "1g", 0, 0.5, 0.5], ["Rh", "1f", 0.5, 0.5, 0], ["Pd", "1d", 0.5, 0, 0.5]], "relaxed_in": "r²SCAN", "starting_structure": "a calculated one from the Alexandria database"}, "values": {"plasma_frequency_eV": 4.0, "rms_fermi_velocity_1e5_m_per_s": 4.22, "resistivity_times_mean_free_path_1e-16_ohm_m2": 14.3, "lowest_plasma_frequency_eV": 3.57, "highest_plasma_frequency_eV": 4.34, "resistivity_times_mean_free_path_along_best_axis_1e-16_ohm_m2": 12.2, "resistivity_times_mean_free_path_along_worst_axis_1e-16_ohm_m2": 17.6, "spin_polarisation_of_current_percent": -24}, "ground_state": {"method": "r²SCAN", "program": "dft", "energy_above_hull_meV_per_atom": 26, "magnetic_order": "ferromagnetic"}, "notes_on_the_results": {"notes": ["The plasma frequency is 4.34 eV along c, 4.04 along b and 3.57 along a, with a root mean square of 4.00.", "The resistivity times λ is 12.2 × 10⁻¹⁶ Ω m² along c, 14.2 along b and 17.6 along a, with a harmonic mean of 14.3.", "The mean plasma frequency is 2.46 eV for the majority spin and 3.15 eV for the minority spin, which add in squares. In these sums the two spins have 0.09 and 0.37 states per eV and atom, with root-mean-square velocities of 5.90 and 3.70 × 10⁵ m/s. With one relaxation time, the current's spin polarisation is 24%, in favour of the minority spin."]}, "run_times": {"this_property": ["r²SCAN single point with band energies, 3 runs (4 atoms, 4,050 k-points, spin-polarised): from 19 s (bands at 320 k-points) to 23 s (bands at 588 k-points) on 16 vCPUs (AMD EPYC), summing to 62 s.", "BoltzTraP2, band interpolation and Boltzmann transport, 2 runs (4 atoms): 11 s (9 bands, 225 irreducible k-points) and 16 s (12 bands, 588 irreducible k-points) on 4 vCPUs (AMD EPYC).", "Together these used 18 vCPU-minutes."]}}